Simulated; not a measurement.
{"fragment": "Cu(acac)2", "formula": "CuC10H14O4", "abbreviations": {"acac": "acetylacetonate, C5H7O2"}, "face": "η₂-CuAl(001)", "about": "Part of a network of reactions for the thermal atomic layer deposition of CuAl on itself. The slab was cut from the crystal at rev-vdW-DF2's lattice (a = 12.064, b = 4.085, c = 6.914 Å), and is 11.3 Å thick, with its lowest 70% of atoms held and Al and Cu outermost. That cell is monoclinic, with β = 124.9°. In rev-vdW-DF2 it had the lowest surface energy of 43 endings of 6 low-index faces that aren't polar, each in its smallest cell, at chemical potentials midway between those of the film's equilibria with its two neighbouring solids. In rev-vdW-DF2's tests of this slab with Cl, CO and an adatom, a finer k-mesh than the energies' moved an energy of adsorption by up to 0.02 eV (1.6%), a wider cell (where the site was the same) by 0.01 eV (1.1%), and more held layers by 0.05 eV (3.6%), where the percentages are of those energies' mean size. The film is taken to be this form of the crystal, though it may grow in another, or be amorphous.", "method": "Plane-wave PAW DFT. rev-vdW-DF2 made the structures and vibrations, from starts that learned potentials proposed, and r²SCAN+rVV10, optB88-vdW and RPBE are single points on those structures. optB88-vdW is close kin to rev-vdW-DF2, so their agreement shows little, and RPBE has no dispersion, so it binds large fragments too weakly. A star marks what is adsorbed. Each fragment is alone in its cell on a clean face, where a film that grows is crowded and rough. Energies are electronic, with no zero-point energy unless they say so. The slab is Al72Cu66, with its lowest 96 atoms held, in a cell of 1.48 nm² by 30 Å, with a dipole correction. Its k-mesh is 2×2 shifted for structures and 3×3 shifted for energies, which are extrapolated from a Gaussian smearing of 0.2 eV. Each energy had a search for lower electronic states. rev-vdW-DF2's also tested for a magnet, and the other methods have spin only where it found one. Free molecules and solids were relaxed in rev-vdW-DF2 too, in cells and meshes of their own, and each method has one cutoff for them and the slab. Atoms count as bonded within 1.22 times the sum of their covalent radii plus 0.1 Å, and hollows of different stacking aren't told apart. Wavenumbers are with the slab held still, so by the reduced mass the stretch of a bond to one of its atoms is too low, by up to about half where that atom is much the lighter.", "search": "The learned potential PET-MAD relaxed 112 starts, which were made by bringing the free molecule down onto the face, so a form that lies behind a barrier isn't among them. It then tried 96 changes to the lowest. Another learned potential relaxed 144 more starts. DFT relaxed 5 of the proposed structures.", "known_errors": ["Against 9 binding energies of H, O and small molecules on Ru, Rh and Ir, derived from measurements, the mean absolute error was 0.33 eV (29% of the mean size) in rev-vdW-DF2, 0.49 (43%) in r²SCAN+rVV10, 0.33 (29%) in optB88-vdW and 0.29 (25%) in RPBE. In rev-vdW-DF2, all of them were too strong. RPBE's error is mostly that of NH₃ and two alkanes, which it binds too weakly or not at all. In rev-vdW-DF2, 7 differences between them of over 0.2 eV (0.61 on average) were 25% off, and 100% had the right sign. So rev-vdW-DF2 missed our pass mark (0.2 eV and 25%, with differences under 50% off and 85% right in sign). Trends between faces are barely tested. No measured case had a halogen, a precursor or a large ligand, or was on Mo or a compound.", "In all 26 whole reactions that were checked against tabulated enthalpies (of metal halides, carbonyls and RuO₄), all four methods put the way from the gaseous precursor to the film too far uphill, by a mean 1.6 to 1.9 eV a molecule (47% to 57% of the mean size). Their spread doesn't show this error, and how it's shared among the steps is unknown.", "A random 75 early fragments were searched again, about three times as hard and from another seed. In rev-vdW-DF2 that found a state over 0.1 eV lower (3% of a mean formation energy) in 6 of them, by at most 0.8 eV. The larger ones among them had had about 50 to 65 starts on PET-MAD, where later ones have 112."], "first_starts_that_became_something_else_on_PET-MAD": {"Cu(acac)* + acac*": 46}, "adsorption_energy_eV": {"reaction": "Cu(acac)2(g) → Cu(acac)2*", "unpaired_electrons_in_the_gas": 1, "rev-vdW-DF2": -4.41, "r²SCAN+rVV10": -4.57, "optB88-vdW": -4.7, "RPBE": -2.29, "range": "2.41 eV, 60% of their mean size (0.29 eV without RPBE)", "signs": "agree"}, "formation_energy_eV": {"reaction": "Cu(solid) + 10 CH4(g) + 4 H2O(g) → Cu(acac)2* + 17 H2(g)", "rev-vdW-DF2": 7.46, "r²SCAN+rVV10": 8.51, "optB88-vdW": 6.82, "RPBE": 11.12, "range": "4.30 eV, 51% of their mean size (1.69 eV without RPBE)", "signs": "agree"}, "desorption": {"about": "Whole, by detailed balance with an ideal gas, assuming that every collision sticks with no barrier, on 15 sites a nm². It may react sooner. The adsorbate's atoms vibrate harmonically on a rigid slab, with imaginary modes and those under 50 cm⁻¹ raised to that, which understates the entropy of what is loosely bound.", "°C": [200, 300, 400], "rev-vdW-DF2_zero_point_change_on_adsorbing_eV": -0.05, "free_energy_of_adsorption_at_10_Pa_eV": {"rev-vdW-DF2": [-3.0, -2.71, -2.42], "r²SCAN+rVV10": [-3.16, -2.87, -2.58], "optB88-vdW": [-3.29, -3.0, -2.71], "RPBE": [-0.88, -0.59, -0.3]}, "log10_rate_constant_per_s": {"rev-vdW-DF2": [-28.3, -20.1, -14.5], "r²SCAN+rVV10": [-30.0, -21.6, -15.7], "optB88-vdW": [-31.4, -22.7, -16.7], "RPBE": [-5.7, -1.5, 1.4], "range": [25.7, 21.2, 18.1], "range_without_RPBE": [3.1, 2.6, 2.2]}}, "in_rev-vdW-DF2": {"bonded": "Cu to 3 Al and 2 Cu; O to 1 Al (×3)", "bonds_to_the_slab_Å": {"Cu1–Al(s)": [2.44, 2.72, 2.87], "Cu1–Cu(s)": [2.45, 2.54], "O7–Al(s)": [1.8], "O21–Al(s)": [1.85], "O29–Al(s)": [1.84]}, "own_bonds_Å": {"C2–C6": 1.5, "C6–O7": 1.31, "C6–C8": 1.39, "C8–C10": 1.43, "C10–C11": 1.51, "Cu1–O15": 1.99, "C10–O15": 1.27, "C16–C20": 1.49, "Cu1–O21": 2.18, "C20–O21": 1.32, "C20–C22": 1.39, "C22–C24": 1.4, "C24–C25": 1.49, "C24–O29": 1.3}, "bader_charge_e": -1.9, "bader_charges_e": {"Cu1": 0.2, "C2": 0.01, "C6": 0.71, "O7": -1.36, "C8": -0.06, "C10": 0.82, "C11": -0.0, "O15": -1.14, "C16": 0.02, "C20": 0.65, "O21": -1.34, "C22": -0.03, "C24": 0.69, "C25": 0.01, "O29": -1.35}, "work_function_eV": {"clean": 4.1, "with_it": 3.27}, "d_band_centre_of_the_bonded_atoms_when_clean_eV": -3.66, "largest_move_of_a_slab_atom_Å": 0.3, "wavenumbers_cm-1": "29 38 48 52 60 74 76 85 91 98 117 121 132 135 148 151 169 174 185 190 197 222 253 318 331 362 370 438 438 478 490 500 532 598 614 616 631 771 798 908 917 924 933 989 994 1000 1001 1002 1005 1006 1014 1165 1184 1229 1252 1323 1331 1336 1343 1346 1362 1380 1402 1406 1410 1412 1417 1421 1433 1449 1493 1518 1546 2896 2898 2918 2921 2958 2967 2982 2983 3037 3039 3040 3041 3089 3103", "poses_and_their_eV_above_it_on_the_structures_mesh": [["Cu to 3 Al and 2 Cu; O to 1 Al (×3)", 0.0], ["Cu to 2 Al and 2 Cu; O to 1 Al (×3)", 0.03], ["Cu to 2 Al and 2 Cu; O to 1 Al (×3)", 0.16]], "structure_Å": "Cu1 0.00 0.00 1.28; C2 -5.53 1.69 3.49; H3 -6.12 0.78 3.73; H4 -6.06 2.21 2.68; H5 -5.48 2.34 4.37; C6 -4.18 1.27 2.99; O7 -4.21 0.41 2.01; C8 -3.03 1.85 3.52; H9 -3.19 2.66 4.23; C10 -1.67 1.52 3.24; C11 -0.59 2.49 3.63; H12 -0.05 2.80 2.72; H13 -0.98 3.39 4.13; H14 0.15 1.99 4.28; O15 -1.33 0.42 2.70; C16 3.33 0.96 3.87; H17 4.16 1.32 3.23; H18 3.74 0.53 4.80; H19 2.72 1.84 4.11; C20 2.52 -0.03 3.09; O21 2.02 0.44 1.96; C22 2.34 -1.34 3.52; H23 2.84 -1.64 4.44; C24 1.57 -2.32 2.87; C25 1.53 -3.74 3.35; H26 0.49 -4.01 3.60; H27 2.18 -3.91 4.21; H28 1.83 -4.41 2.52; O29 0.83 -2.04 1.84; Cu(s) 0.41 -0.23 -1.22; Al(s) 0.34 -2.43 0.11; Al(s) -1.17 1.46 -0.28; Cu(s) -1.74 -0.96 -0.15; Al(s) 2.60 0.57 0.21; Al(s) -3.79 0.52 0.26"}, "run_times": ["a search for a fragment's poses with the learned potential PET-MAD (167 atoms): 2,694 s on 16 vCPUs (AMD EPYC).", "relaxations with a learned potential, and not DFT (167 atoms): 87 s on one shared H100.", "rev-vdW-DF2 relaxation of a slab, 6 runs (138 to 167 atoms): 83 to 1,124 s each on 16 vCPUs (AMD EPYC, Intel Xeon).", "rev-vdW-DF2 single point on a slab, with a search for lower electronic states, 4 runs (138 to 167 atoms): 58 to 1,801 s each on 16 vCPUs (AMD EPYC, Intel Xeon).", "r²SCAN+rVV10 single point on a slab, with a search for lower electronic states, 2 runs (138 to 167 atoms): 311 to 1,342 s each on 16 vCPUs (AMD EPYC, Intel Xeon).", "optB88-vdW single point on a slab, with a search for lower electronic states, 2 runs (138 to 167 atoms): 96 to 238 s each on 16 vCPUs (AMD EPYC, Intel Xeon).", "RPBE single point on a slab, with a search for lower electronic states, 2 runs (138 to 167 atoms): 130 to 166 s each on 16 vCPUs (Intel Xeon).", "rev-vdW-DF2 force constants of an adsorbate by finite differences in the DFT code, 5 runs (167 atoms): 1,413 to 3,987 s each on 16 vCPUs (AMD EPYC, Intel Xeon)."]}